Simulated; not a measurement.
{"material": "amorphous HfSiO₄", "defect": "interstitial C", "method": "These results are calculated by density functional theory, in the hybrid HSE06 unless a key names another functional. The film is modelled by 6 periodic cells, with no surface, which were chosen from 8 for a low energy, a wide gap and few dangling bonds. First the learned potential PET-MAD-S 1.6 quenched them from the melt at about 70 K/ps, with springs to keep hot anions from pairing. r²SCAN then aged each by keeping whichever of over 100 local disturbances lowered it, and r²SCAN+rVV10 relaxed it to zero stress. Plain r²SCAN then relaxed its atoms once more. Each site is a random hollow of a cell. The film only relaxes about the defect, and isn't melted or annealed with it, so an impurity that was there during growth may be bonded otherwise. The search can move the defect by a bond or more, and to another place at each charge. Our plane-wave PAW DFT code relaxed each charge at fixed volume and spin, first in r²SCAN (500 eV) from distorted starts and from the neighbouring charges' structures, and then in HSE06 (450 eV) from the best of those, at Γ. Spin–orbit coupling and zero-point motion are left out. Charged cells have Kumagai and Oba's correction, and vertical levels that of Gake et al., both in our own code, with the film's dielectric constants from perturbation theory in r²SCAN, at Γ in one to three of its cells.", "known_error": "In our tests, mostly on vacancies, H and main-group guests in oxides and nitrides, a site's thermodynamic level in HSE06 moved by 0.05 eV in VASP at the same structures (root mean square), by 0.2 in a cell four times as large, and by 0.2 with 60% more starts, which moved a mean of six sites by 0.1. Most hardly moved, and a few by 1 eV or more. Those starts moved HSE06's vertical levels by 0.4 eV, and formation energies in both HSE06 and r²SCAN by 0.2, apart from two sites in Si₃N₄. Where we compared them, HSE06's gaps of such cells lay from about 1.5 eV under measured ones (SiO₂ and AlN) to about 1 over (Nb₂O₅), so whether a level near an edge is in a real film's gap isn't settled.", "check_against_measurements": "In HSE06, eleven vertical levels in amorphous oxides were 0.9 eV from measured absorption, photoemission and detrapping energies (root mean square), which misses our bar of 0.6, though an absorption also has the attraction that these leave out. The error in a change was 1.2 eV, against 2.1 for predicting none. HSE06's thermodynamic levels in two silicate glasses failed against redox potentials in melts: under 80% of pairs were in order, and changes were worse than predicting none. A melt compensates each charge and these cells don't, and the errors follow the defect's charge, by about 1 eV for each unit.", "definitions": "A level is the Fermi level at which two relaxed charges are equal in energy, whatever barrier lies between them. A vertical level keeps the atoms of its first charge, and has no attraction between electron and hole. Each method's edges are its own highest filled and lowest empty levels of the same cell with nothing added. They can be tail states, and they and the film's own traps can lie on the miscoordinated atoms that a fast quench leaves. U is the level at which a charge gains an electron less that at which it loses one. It is given only at sites where every carrier is on or beside the defect, and the spin on the C changes in both steps with no bond between anions made or broken, so its mean needn't be the difference of the mean levels. A carrier counts as spread if under about half of it lies in a sphere of 15 atoms' volume. So small a cell can't hold a shallow, hydrogen-like state. A state with no unpaired electron is spin-restricted. Each method has its own state of each charge, which is the lowest that it found, except that one with a spread carrier has to be 0.7 eV lower to count, and one with a carrier trapped elsewhere 0.5 eV. Charges that weren't tried can be lower, as the film itself can trap further carriers. A bond is any contact within 0.45 Å of the covalent radii's sum that no third atom bridges at over 80°. Formation energies have the Fermi level at the method's own valence edge, and exchange atoms with graphite. They leave out what the glass itself gained, where undoing the defect shows a gain. If the C held all the change, its formal valence would be the charge. An atom's spin or share is that in its Voronoi cell.", "charges_tried": ["+3", "+2", "+1", "0", "−1", "−2", "−3"], "charges_left_out_as_too_large_for_the_cell": ["+4", "−4"], "site": "2 of 6", "place_angstrom": [-0.2, 10.23, 10.03], "the_host_cells_atoms_by_number_of_bonds_in_r2scan": {"Hf": {"5": 3, "6": 8, "7": 5, "8": 2}, "O": {"2": 35, "3": 32, "4": 5}, "Si": {"4": 18}}, "structure_before_relaxing_made_from_the_r2scan_host": {"lattice_angstrom": [[11.216, -0.168, -0.146], [-0.168, 11.274, -0.493], [-0.139, -0.49, 11.715]], "positions_angstrom": {"Hf1": [1.93, 1.25, 8.39], "Hf2": [2.91, 9.06, 1.54], "Hf3": [10.09, 8.39, 4.92], "Hf4": [0.16, 4.84, 1.02], "Hf5": [9.53, 5.81, 10.0], "Hf6": [2.87, 10.13, 9.76], "Hf7": [6.29, 4.38, 2.33], "Hf8": [3.73, 6.86, 9.02], "Hf9": [10.75, 9.46, 1.72], "Hf10": [5.75, 0.67, 1.84], "Hf11": [1.45, 8.65, 7.02], "Hf12": [9.83, 2.53, 3.53], "Hf13": [9.43, 9.12, 8.58], "Hf14": [6.83, 5.53, 8.17], "Hf15": [1.08, 7.36, 10.75], "Hf16": [6.08, 7.21, 0.32], "Hf17": [0.97, 0.13, 5.03], "Hf18": [6.47, 8.53, 9.3], "O19": [9.74, 5.62, 2.14], "O20": [7.27, 0.01, 6.18], "O21": [1.06, 9.47, 5.3], "O22": [1.35, 10.7, 2.19], "O23": [5.61, 6.73, 10.04], "O24": [9.31, 8.12, 2.23], "O25": [11.22, 6.27, -0.28], "O26": [7.49, 9.39, 7.6], "O27": [4.58, 8.04, 1.12], "O28": [2.6, 1.83, 1.89], "O29": [9.45, 2.21, 8.17], "O30": [4.78, 4.81, 3.42], "O31": [7.71, 4.03, 3.76], "O32": [6.89, 4.81, 6.34], "O33": [3.09, 2.79, 7.92], "O34": [0.94, 1.02, 6.74], "O35": [7.64, 3.45, 0.33], "O36": [2.51, 5.75, 4.5], "O37": [10.19, -0.3, 8.95], "O38": [7.93, 9.89, 9.94], "O39": [8.47, 1.25, 4.09], "O40": [7.17, 4.47, 9.86], "O41": [9.7, 3.88, 11.03], "O42": [3.83, 0.64, 9.33], "O43": [7.16, 6.43, 2.04], "O44": [5.62, 9.14, 5.75], "O45": [0.48, 1.97, 9.48], "O46": [6.55, 2.37, 5.43], "O47": [9.89, 2.95, 1.48], "O48": [4.76, 4.96, 8.35], "O49": [11.25, 4.01, 7.08], "O50": [0.69, 6.78, 6.68], "O51": [2.0, 0.77, -0.49], "O52": [8.05, 7.11, 8.97], "O53": [5.71, 2.35, 10.27], "O54": [11.26, 1.35, 3.76], "O55": [1.95, -0.84, 8.53], "O56": [7.51, 0.28, 1.08], "O57": [3.42, 7.96, 6.87], "O58": [9.55, 10.2, 0.39], "O59": [0.28, 7.05, 3.86], "O60": [8.51, 6.8, -0.02], "O61": [8.97, 4.82, 8.13], "O62": [2.76, 0.8, 4.42], "O63": [4.92, 6.66, 5.15], "O64": [4.0, 4.26, 5.93], "O65": [10.4, 7.92, 9.88], "O66": [4.52, 8.95, 9.31], "O67": [2.79, 6.28, 10.58], "O68": [2.41, 8.95, 11.32], "O69": [0.91, 8.43, 1.08], "O70": [9.02, 3.35, 5.86], "O71": [3.8, 10.9, 1.83], "O72": [0.2, 5.91, 9.16], "O73": [5.77, 7.29, 7.58], "O74": [6.1, 0.27, 3.76], "O75": [1.98, 8.13, 9.0], "O76": [10.45, 9.96, 3.64], "O77": [1.57, 5.7, 2.08], "O78": [9.32, 1.36, 10.7], "O79": [4.89, 0.57, -0.14], "O80": [2.42, 5.34, 7.86], "O81": [9.3, 6.49, 4.73], "O82": [10.82, 4.25, 3.93], "O83": [3.54, 2.85, -0.38], "O84": [6.97, 9.04, -0.13], "O85": [8.25, 8.99, 5.14], "O86": [5.72, 2.57, 1.97], "O87": [-0.79, 8.85, 7.06], "O88": [5.74, 5.06, 0.31], "O89": [2.63, 7.98, 3.17], "O90": [1.11, 3.29, 0.37], "Si91": [7.08, 0.92, 4.85], "Si92": [2.23, 2.15, 0.32], "Si93": [10.29, 5.73, 3.76], "Si94": [9.19, 3.06, 0.0], "Si95": [7.47, 3.69, 5.36], "Si96": [4.91, 7.8, 6.26], "Si97": [8.21, -0.95, 0.35], "Si98": [8.7, 6.79, 1.59], "Si99": [3.6, 4.21, 7.48], "Si100": [6.42, 3.61, 10.97], "Si101": [4.05, 5.35, 4.75], "Si102": [7.13, 9.71, 6.02], "Si103": [10.17, 1.27, 9.29], "Si104": [1.81, 6.64, 3.36], "Si105": [4.61, 1.87, -1.09], "Si106": [2.7, 0.56, 2.85], "Si107": [0.77, 5.55, 7.69], "Si108": [9.69, 3.58, 7.34], "C109": [-0.2, 10.23, 10.03]}}, "gap_in_hse06_ev": 6.01, "gap_in_r2scan_ev": 4.84, "levels": [{"charges": "+3/+2", "above_valence_edge_in_hse06_ev": 0.9, "below_conduction_edge_in_hse06_ev": 5.11, "above_valence_edge_in_r2scan_ev": 0.08}, {"charges": "+2/+1", "above_valence_edge_in_hse06_ev": 3.02, "below_conduction_edge_in_hse06_ev": 2.99, "above_valence_edge_in_r2scan_ev": 2.18}, {"charges": "+1/0", "above_valence_edge_in_hse06_ev": 3.29, "below_conduction_edge_in_hse06_ev": 2.72, "above_valence_edge_in_r2scan_ev": 2.5}, {"charges": "0/−1", "above_valence_edge_in_hse06_ev": 4.22, "below_conduction_edge_in_hse06_ev": 1.79, "above_valence_edge_in_r2scan_ev": 3.33}, {"charges": "−1/−2", "above_valence_edge_in_hse06_ev": 3.83, "below_conduction_edge_in_hse06_ev": 2.18, "above_valence_edge_in_r2scan_ev": 3.03}, {"charges": "−2/−3", "above_valence_edge_in_hse06_ev": 5.47, "below_conduction_edge_in_hse06_ev": 0.54, "above_valence_edge_in_r2scan_ev": 4.46}, {"charges": "0/−2", "above_valence_edge_in_hse06_ev": 4.02, "below_conduction_edge_in_hse06_ev": 1.99, "above_valence_edge_in_r2scan_ev": 3.18}], "vertical_levels": [{"from_charge": "+3", "to_charge": "+2", "above_valence_edge_in_hse06_ev": 3.92, "below_conduction_edge_in_hse06_ev": 2.09}, {"from_charge": "+2", "to_charge": "+1", "above_valence_edge_in_hse06_ev": 4.7, "below_conduction_edge_in_hse06_ev": 1.31}, {"from_charge": "+1", "to_charge": "+2", "above_valence_edge_in_hse06_ev": 0.77, "below_conduction_edge_in_hse06_ev": 5.24}, {"from_charge": "+1", "to_charge": "0", "above_valence_edge_in_hse06_ev": 4.56, "below_conduction_edge_in_hse06_ev": 1.45}, {"from_charge": "0", "to_charge": "+1", "above_valence_edge_in_hse06_ev": 1.91, "below_conduction_edge_in_hse06_ev": 4.1}, {"from_charge": "0", "to_charge": "−1", "above_valence_edge_in_hse06_ev": 5.91, "below_conduction_edge_in_hse06_ev": 0.1}, {"from_charge": "−1", "to_charge": "0", "above_valence_edge_in_hse06_ev": 2.63, "below_conduction_edge_in_hse06_ev": 3.38}, {"from_charge": "−1", "to_charge": "−2", "above_valence_edge_in_hse06_ev": 6.07, "below_conduction_edge_in_hse06_ev": -0.06, "notes_on_hse06": ["Here it lies within the conduction band."]}, {"from_charge": "−2", "to_charge": "−1", "above_valence_edge_in_hse06_ev": 2.39, "below_conduction_edge_in_hse06_ev": 3.62}, {"from_charge": "−3", "to_charge": "−2", "above_valence_edge_in_hse06_ev": 2.93, "below_conduction_edge_in_hse06_ev": 3.08}], "u_by_charge_in_hse06_ev": {"+2": 2.12, "+1": 0.27, "0": 0.93, "−1": -0.39, "−2": 1.64}, "states_in_hse06": [{"charge": "+3", "unpaired_electrons": 1, "carriers": "on or beside the defect", "lowest_of_the_charges_tried_at_fermi_levels": "below 0.90 eV", "formation_energy_in_r2scan_ev": -0.5, "correction_included_in_hse06_ev": 1.63, "bonds_of_the_added_C": "O at 1.20, O at 1.29 Å", "atoms_with_most_spin": [{"atom": "C109", "spin": 0.66}, {"atom": "O37", "spin": 0.14, "from_the_added_atom_angstrom": 1.2, "bonds": "C at 1.20, Hf at 2.28 Å"}, {"atom": "O51", "spin": 0.12, "from_the_added_atom_angstrom": 1.3, "bonds": "C at 1.29, Si at 1.77, Hf at 2.64 Å"}], "other_minima": [{"uncorrected_energy_over_this_in_hse06_ev": 0.18, "unpaired_electrons": 1}], "unpaired_electrons_tried_in_either_method": [1], "starts": {"HSE06": 2, "r²SCAN": 23}, "largest_force_ev_per_angstrom": 0.031, "relaxed_positions_of_atoms_that_moved_over_0.15_angstrom": {"Hf3": [10.24, 8.28, 5.18], "Hf4": [0.18, 4.92, 1.31], "Hf6": [3.03, 10.05, 9.76], "Hf9": [10.7, 9.34, 1.81], "Hf11": [1.6, 8.74, 7.08], "Hf13": [9.48, 8.95, 8.8], "Hf15": [1.17, 7.24, 10.79], "Hf17": [0.8, 0.08, 5.1], "O20": [7.46, -0.04, 6.15], "O24": [9.17, 8.11, 2.04], "O25": [11.22, 6.07, -0.27], "O26": [7.57, 9.48, 7.71], "O28": [2.5, 1.86, 2.16], "O29": [9.56, 2.48, 8.13], "O34": [0.72, 0.96, 6.82], "O37": [11.17, -0.96, 10.31], "O38": [8.06, 9.87, 10.02], "O40": [7.13, 4.36, 9.71], "O41": [9.81, 3.53, 10.63], "O42": [3.59, 0.77, 9.52], "O49": [11.26, 4.18, 6.89], "O50": [0.59, 6.97, 6.7], "O51": [1.66, 0.84, -0.17], "O58": [9.56, 10.27, 0.52], "O60": [8.51, 6.54, -0.11], "O61": [8.99, 4.99, 8.01], "O62": [2.64, 0.7, 4.61], "O65": [10.42, 7.71, 10.02], "O70": [9.05, 3.42, 5.71], "O76": [10.4, 9.78, 3.74], "O77": [1.71, 5.77, 2.1], "O79": [4.73, 0.5, -0.09], "O80": [2.43, 5.44, 7.72], "O81": [9.41, 6.4, 4.86], "O82": [10.93, 4.29, 3.62], "O83": [3.45, 2.81, -0.13], "O85": [8.39, 8.84, 5.36], "O87": [-0.68, 9.09, 7.31], "O90": [1.0, 3.34, 0.55], "Si92": [2.17, 2.31, 0.67], "Si98": [8.6, 6.75, 1.49], "Si102": [7.26, 9.69, 6.1], "Si103": [10.17, 2.22, 9.59], "Si105": [4.51, 1.89, -0.93], "Si106": [2.63, 0.52, 3.05], "Si108": [9.71, 3.79, 7.17], "C109": [0.14, 11.31, 10.76]}}, {"charge": "+2", "unpaired_electrons": 0, "carriers": "on or beside the defect", "lowest_of_the_charges_tried_at_fermi_levels": "above 0.90 eV and below 3.02 eV", "formation_energy_in_r2scan_ev": -0.42, "correction_included_in_hse06_ev": 0.73, "bonds_of_the_added_C": "O at 1.12, Hf at 2.47 Å", "other_minima": [{"uncorrected_energy_over_this_in_hse06_ev": 0.17, "unpaired_electrons": 0}], "unpaired_electrons_tried_in_either_method": [0, 2], "starts": {"HSE06": 2, "r²SCAN": 29}, "largest_force_ev_per_angstrom": 0.015, "relaxed_positions_of_atoms_that_moved_over_0.15_angstrom": {"Hf3": [10.44, 8.25, 5.25], "Hf5": [9.34, 5.57, 10.02], "Hf6": [3.13, 10.27, 9.95], "Hf9": [10.74, 9.34, 1.88], "Hf11": [1.68, 8.78, 7.17], "Hf13": [9.08, 9.51, 8.02], "Hf15": [1.21, 7.19, 10.8], "O20": [7.35, -0.13, 5.95], "O21": [1.2, 9.4, 5.37], "O25": [11.07, 6.29, -0.34], "O26": [6.99, 9.69, 7.7], "O28": [2.46, 1.93, 1.97], "O29": [9.39, 2.59, 8.25], "O30": [4.67, 4.67, 3.43], "O32": [6.78, 4.67, 6.35], "O33": [2.88, 2.93, 8.1], "O34": [1.1, 0.87, 6.83], "O37": [9.65, 0.06, 8.37], "O38": [8.18, 9.72, 9.9], "O39": [8.42, 1.28, 3.91], "O40": [7.33, 4.51, 9.87], "O42": [3.9, 0.82, 9.34], "O44": [5.78, 8.89, 5.49], "O45": [0.34, 1.8, 9.48], "O49": [11.17, 4.25, 7.02], "O50": [0.62, 6.99, 6.57], "O51": [2.17, 0.93, -0.46], "O54": [11.22, 1.29, 3.93], "O55": [2.19, -0.84, 8.74], "O56": [7.57, 0.25, 0.94], "O57": [3.56, 7.99, 6.91], "O61": [8.87, 5.02, 7.95], "O63": [4.87, 6.48, 5.2], "O64": [3.77, 4.17, 5.94], "O65": [10.93, 10.14, 9.93], "O71": [3.75, 11.02, 1.7], "O72": [-0.02, 6.21, 9.12], "O74": [6.1, 0.16, 3.66], "O75": [1.95, 7.9, 9.0], "O76": [10.48, 9.76, 3.84], "O80": [2.29, 5.48, 7.86], "O83": [3.71, 2.94, -0.21], "O85": [8.57, 8.99, 6.0], "O87": [-0.45, 9.02, 7.4], "O90": [1.22, 3.44, 0.27], "Si91": [7.08, 0.86, 4.7], "Si92": [2.33, 2.3, 0.38], "Si99": [3.42, 4.27, 7.51], "Si101": [3.93, 5.24, 4.74], "Si103": [9.99, 1.41, 9.16], "Si105": [4.7, 2.01, -1.09], "Si107": [0.66, 5.8, 7.67], "Si108": [9.63, 3.78, 7.22], "C109": [-0.1, 9.24, 10.38]}}, {"charge": "+1", "unpaired_electrons": 1, "carriers": "on or beside the defect", "lowest_of_the_charges_tried_at_fermi_levels": "above 3.02 eV and below 3.29 eV", "formation_energy_in_r2scan_ev": 1.76, "correction_included_in_hse06_ev": 0.22, "bonds_of_the_added_C": "O at 1.19, Hf at 2.38, Hf at 2.61 Å", "atoms_with_most_spin": [{"atom": "C109", "spin": 0.47}, {"atom": "O65", "spin": 0.24, "from_the_added_atom_angstrom": 1.2, "bonds": "C at 1.19, Hf at 2.30 Å"}, {"atom": "Hf13", "spin": 0.1, "from_the_added_atom_angstrom": 2.4, "bonds": "O at 1.89, O at 1.98, O at 2.14, O at 2.15, O at 2.23, C at 2.38, O at 2.63 Å"}], "other_minima": [{"uncorrected_energy_over_this_in_hse06_ev": 0.07, "unpaired_electrons": 1}], "unpaired_electrons_tried_in_either_method": [1], "starts": {"HSE06": 2, "r²SCAN": 29}, "largest_force_ev_per_angstrom": 0.032, "relaxed_positions_of_atoms_that_moved_over_0.15_angstrom": {"Hf3": [10.4, 8.27, 5.19], "Hf6": [2.97, 10.18, 9.93], "Hf11": [1.62, 8.76, 7.15], "Hf13": [9.09, 9.38, 8.09], "Hf15": [1.3, 7.23, 10.84], "O20": [7.34, -0.12, 5.99], "O26": [7.01, 9.68, 7.71], "O28": [2.5, 1.89, 2.0], "O29": [9.43, 2.43, 8.19], "O33": [2.95, 2.9, 8.07], "O37": [9.84, -0.1, 8.6], "O38": [8.07, 9.79, 9.94], "O44": [5.78, 8.91, 5.51], "O49": [11.22, 4.18, 7.05], "O50": [0.66, 6.93, 6.57], "O55": [2.07, -0.82, 8.69], "O61": [8.94, 4.95, 8.05], "O63": [4.86, 6.51, 5.19], "O64": [3.88, 4.16, 5.95], "O65": [11.16, 8.86, 10.23], "O67": [2.92, 6.19, 10.62], "O68": [2.55, 8.87, 11.39], "O72": [0.11, 6.15, 9.1], "O76": [10.45, 9.79, 3.81], "O83": [3.61, 2.88, -0.24], "O85": [8.55, 8.97, 5.97], "O87": [-0.48, 8.95, 7.3], "Si103": [10.06, 1.36, 9.22], "Si107": [0.73, 5.73, 7.64], "Si108": [9.68, 3.72, 7.27], "C109": [-0.98, 8.4, 9.98]}}, {"charge": "0", "unpaired_electrons": 0, "carriers": "on or beside the defect", "lowest_of_the_charges_tried_at_fermi_levels": "above 3.29 eV and below 4.02 eV", "formation_energy_in_r2scan_ev": 4.26, "bonds_of_the_added_C": "O at 1.25, Hf at 2.29, Hf at 2.47 Å", "unpaired_electrons_tried_in_either_method": [0, 2], "starts": {"HSE06": 1, "r²SCAN": 34}, "largest_force_ev_per_angstrom": 0.032, "relaxed_positions_of_atoms_that_moved_over_0.15_angstrom": {"Hf3": [10.4, 8.28, 5.18], "Hf11": [1.65, 8.77, 7.09], "Hf13": [9.17, 9.36, 8.14], "O20": [7.39, -0.14, 5.98], "O26": [7.05, 9.67, 7.72], "O29": [9.42, 2.44, 8.18], "O33": [2.97, 2.9, 8.04], "O37": [9.87, -0.08, 8.61], "O44": [5.82, 8.92, 5.51], "O49": [11.21, 4.18, 7.0], "O50": [0.68, 6.93, 6.52], "O55": [2.1, -0.79, 8.58], "O57": [3.54, 8.03, 6.81], "O61": [8.95, 4.97, 8.05], "O63": [4.91, 6.51, 5.17], "O65": [11.23, 8.96, 10.06], "O72": [0.14, 6.13, 9.03], "O76": [10.43, 9.81, 3.81], "O85": [8.57, 8.93, 5.97], "O87": [-0.43, 8.97, 7.26], "Si103": [10.06, 1.38, 9.22], "Si107": [0.74, 5.72, 7.58], "Si108": [9.67, 3.73, 7.27], "C109": [-0.93, 8.35, 9.91]}}, {"charge": "−1", "unpaired_electrons": 1, "carriers": "on or beside the defect", "formation_energy_in_r2scan_ev": 7.59, "correction_included_in_hse06_ev": 0.11, "bonds_of_the_added_C": "O at 1.36, Hf at 2.16, Hf at 2.18, Hf at 2.31 Å", "atoms_with_most_spin": [{"atom": "C109", "spin": 0.59}, {"atom": "O65", "spin": 0.19, "from_the_added_atom_angstrom": 1.4, "bonds": "C at 1.36, Hf at 2.19, Hf at 2.23 Å"}], "other_minima": [{"uncorrected_energy_over_this_in_hse06_ev": 0.09, "unpaired_electrons": 1}], "unpaired_electrons_tried_in_either_method": [1, 3], "starts": {"HSE06": 2, "r²SCAN": 35}, "largest_force_ev_per_angstrom": 0.021, "relaxed_positions_of_atoms_that_moved_over_0.15_angstrom": {"O25": [11.35, 6.17, -0.33], "O29": [9.43, 2.36, 8.21], "O37": [10.07, -0.15, 8.75], "O65": [11.13, 8.94, 9.9], "O68": [2.55, 8.9, 11.32], "C109": [-1.02, 8.14, 10.22]}}, {"charge": "−2", "unpaired_electrons": 0, "carriers": "on or beside the defect", "lowest_of_the_charges_tried_at_fermi_levels": "above 4.02 eV and below 5.47 eV", "formation_energy_in_r2scan_ev": 10.62, "correction_included_in_hse06_ev": 0.49, "bonds_of_the_added_C": "O at 1.48, Hf at 2.20, Hf at 2.22, Hf at 2.29, Hf at 2.32 Å", "unpaired_electrons_tried_in_either_method": [0, 2], "starts": {"HSE06": 1, "r²SCAN": 37}, "largest_force_ev_per_angstrom": 0.023, "relaxed_positions_of_atoms_that_moved_over_0.15_angstrom": {"Hf3": [9.8, 8.08, 5.44], "Hf9": [10.76, 9.3, 2.02], "Hf11": [1.55, 8.82, 7.01], "Hf12": [9.84, 2.35, 3.45], "Hf17": [1.04, 0.0, 5.21], "Hf18": [6.61, 8.6, 9.33], "O21": [1.93, 9.75, 5.38], "O22": [1.38, 10.59, 2.39], "O26": [7.29, 9.65, 7.7], "O28": [2.43, 1.76, 1.91], "O29": [9.5, 2.18, 8.02], "O38": [8.13, 9.85, 10.1], "O49": [11.22, 4.12, 6.96], "O50": [0.55, 6.95, 6.62], "O52": [8.98, 7.42, 7.46], "O54": [11.11, 1.01, 3.76], "O58": [9.57, 10.19, 0.72], "O59": [0.32, 6.86, 3.81], "O62": [2.66, 0.97, 4.45], "O65": [10.59, 8.0, 9.93], "O76": [10.67, 9.46, 4.06], "O77": [1.65, 5.57, 2.02], "O78": [9.18, 1.44, 10.59], "O80": [2.36, 5.42, 7.72], "O81": [9.3, 6.24, 4.71], "O82": [10.83, 4.09, 3.77], "O85": [8.09, 8.97, 5.28], "O87": [-0.45, 9.29, 7.01], "O89": [2.67, 7.83, 3.13], "Si93": [10.32, 5.6, 3.69], "Si97": [8.31, -1.0, 0.5], "Si102": [6.99, 9.79, 6.11], "Si104": [1.84, 6.49, 3.32], "Si107": [0.73, 5.67, 7.58], "C109": [-3.01, 7.37, 8.85]}}, {"charge": "−3", "unpaired_electrons": 1, "carriers": "on or beside the defect", "lowest_of_the_charges_tried_at_fermi_levels": "above 5.47 eV", "formation_energy_in_r2scan_ev": 15.08, "correction_included_in_hse06_ev": 1.2, "bonds_of_the_added_C": "Hf at 2.12, Hf at 2.18, Hf at 2.19, Hf at 2.37 Å", "atoms_with_most_spin": [{"atom": "C109", "spin": 0.62}, {"atom": "O52", "spin": 0.13, "from_the_added_atom_angstrom": 2.3, "bonds": "Hf at 1.94, Hf at 2.04 Å"}], "unpaired_electrons_tried_in_either_method": [1], "starts": {"HSE06": 1, "r²SCAN": 37}, "largest_force_ev_per_angstrom": 0.035, "relaxed_positions_of_atoms_that_moved_over_0.15_angstrom": {"Hf3": [9.7, 8.1, 5.35], "Hf9": [10.77, 9.35, 1.97], "Hf11": [1.52, 8.81, 6.98], "Hf12": [9.85, 2.34, 3.44], "Hf13": [9.44, 8.95, 8.45], "Hf17": [1.06, -0.02, 5.16], "O20": [7.06, 0.11, 6.23], "O21": [1.97, 9.75, 5.37], "O22": [1.42, 10.61, 2.33], "O23": [5.53, 6.85, 10.13], "O26": [7.29, 9.61, 7.66], "O32": [6.95, 4.9, 6.23], "O36": [2.56, 5.6, 4.45], "O37": [10.01, -0.33, 8.84], "O38": [8.08, 9.86, 10.05], "O47": [9.85, 2.82, 1.41], "O50": [0.61, 6.92, 6.64], "O52": [8.98, 7.53, 7.06], "O54": [11.17, 1.05, 3.69], "O57": [3.42, 7.82, 6.94], "O58": [9.57, 10.2, 0.66], "O59": [0.33, 6.83, 3.84], "O65": [10.54, 7.97, 9.84], "O76": [10.71, 9.57, 3.97], "O77": [1.64, 5.56, 2.01], "O78": [9.21, 1.38, 10.59], "O81": [9.26, 6.23, 4.63], "O82": [10.84, 4.07, 3.79], "O84": [7.02, 9.08, 0.03], "O85": [8.05, 9.14, 5.1], "O87": [-0.43, 9.32, 6.89], "O89": [2.66, 7.83, 3.11], "Si93": [10.33, 5.57, 3.69], "Si102": [6.96, 9.81, 6.07], "Si104": [1.85, 6.48, 3.31], "C109": [-3.18, 7.32, 9.26]}}]}